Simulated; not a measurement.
{"reaction": "[VOCl(H₂O)₄]⁺ + H⁺ + e⁻ ⇌ [VCl(OH)(H₂O)₄]⁺", "what": "Reduction of V(IV) with 1 × chloride, at a net charge of +1, to V(III), with a proton for each electron", "ligand": {"name": "chloride", "as_a_neutral_molecule": "HCl", "SMILES_without_its_movable_protons,_and_with_its_donors_numbered": "[Cl-:1]"}, "about": "An equilibrium in water at 25 °C and infinite dilution, of the sort that decides what wet etches, cleans and polishes dissolve and keep in solution. A complex here has one central atom, and is given in its lowest form found, with whatever number of bound waters that has. Ions and ligands are crossed to fill series, so many of these species would really precipitate, polymerise or react further, or form too slowly to be seen, and none of that is considered.", "series": ["Reduction of M(IV) with 1 × chloride, at a net charge of +1, to M(III), with a proton for each electron", "Reduction of V(IV) with 1 × L, at a net charge of +1, to V(III), with a proton for each electron", "Reduction of V(IV) with n × chloride, at a net charge of +2 − n, to V(III), with a proton for each electron", "Reduction of V(IV) with 1 × chloride, at a net charge of q, to V(III), with a proton for each electron"], "method": {"solvent": "There are two models of the water, both inside a continuum. The fuller one gives each solute 12 explicit outer waters, beyond any that are bound to its centre. The other has no outer waters. The continuum has no hydrogen bonds, and hydrates small or highly charged ions too weakly, so without outer waters a reaction that neutralises charge is often too favourable by many powers of ten.", "structures": "The learned potential OrbMol-v2, with a cheap continuum and corrections from DFT, searched the number of bound waters, the donors, the protons' places, the shape and the conformation. The lowest forms were then relaxed in B3LYP-D4 by PySCF, in C-PCM water with SMD's radii, with def2-SVP on H to F, def2-TZVP on heavier atoms (less the main groups' f functions), and diffuse functions on N, chalcogens and halogens. They were ranked by their free energy in ωB97M-V, the main method, less 8 kJ/mol for each bound water, which is our estimate of its gain from outer waters. The lowest was given outer waters, as were any close second and any likely form with one or two more bound waters, which may last only among outer ones. The lowest of those was then taken, by that method and the potential's vibrations, or by DFT's own where those were in doubt. It's used in every method. The model with no outer waters uses the form from which that cluster was begun, which needn't be its own lowest. Except under its clusters, a species is described below as it is with no outer waters.", "outer_waters": "The learned potential searched about 250 arrangements of the outer waters on that form, and B3LYP-D4 relaxed the whole of the likeliest cluster in which the solute keeps its protons and ligands. Its vibrations are from one-sided differences of DFT's forces, less the potential's estimate of their anharmonic error. A solute X has the chemical potential of X(H₂O)₁₂, less that of (H₂O)₁₂ at a twelfth of the liquid's concentration. One minimum so stands for the liquid's many arrangements. Bound waters may come off as it relaxes, which leaves more than 12 outer ones, and those further ones are subtracted at water's own chemical potential. The solute's conformation isn't searched again among the waters, so it may keep an inner hydrogen bond that they would really open. A free ligand, or an ion with only water's ligands, usually has the mean of two or three independent searches. Any CCSD(T) value with outer waters is ωB97M-V's, plus what CCSD(T) changes in the reaction without them, in which each proton is for this counted as H₃O⁺ less H₂O. There is none if a species has another form among the waters.", "free_energies": "All methods share the terms for nuclear motion: a rigid rotor with B3LYP-D4's unscaled harmonic vibrations, from differences of its forces, with Grimme's free-rotor entropy for modes under about 100 cm⁻¹. Small imaginary wavenumbers, which waters' nearly free turns often give, count as real. The terms include the spin's multiplicity and the symmetry number, which for a complex and its clusters is that of its donors on the nearest ideal polyhedron, halved if it's chiral and its ligand isn't. A linear complex has the whole molecule's, if that is larger. Other forms, conformers and orbital degeneracy aren't counted. Solutes are at 1 mol/L, and water is the pure liquid.", "energies": "Final energies are single points by PySCF, in the def2-TZVPD basis with density fitting, in SMD's continuum of water at 25 °C, with SMD18's radii for Br and I and at least 2 Å for each metal. Elements past Kr have def2's scalar-relativistic core potentials, and there is no other relativity, no spin–orbit coupling and no counterpoise correction. The second continuum is C-PCM, with 1.2 times the van der Waals radii (1.32 Å for H, and at least 2.4 Å for metals) and no surface tensions. The values in a vacuum are on the same structures. There most ions with two or more negative charges don't bind their last electrons, which only the basis holds in. Open shells are unrestricted. Several fillings of the centre's open shell were tried where its levels lie close.", "water": "With outer waters, a water molecule's chemical potential is the step from (H₂O)₁₂ to (H₂O)₁₃, by the means of about 16 searches of each. Without them, it's that of one molecule in the continuum, at 55.34 mol/L.", "electrons": "The electron is at the standard hydrogen electrode, with H₂ gas at 1 bar calculated in the same method.", "properties": "Charges, spins and Wiberg's bond orders are of ωB97M-V's orbitals in SMD, in intrinsic atomic orbitals that are built on the free atoms' Hartree–Fock orbitals. The frontier levels are that calculation's too, where the lowest empty one is often a diffuse state, and the dipole is about the centre of mass.", "tests": "Of 464 species that were searched again with twice the starts, 13 came out over 14 kJ/mol lower with outer waters, which is 2.5 powers of ten in a constant, and 13 as much higher. The largest fall was 25 kJ/mol. Of 925 searches of outer waters on ions that had several, 1 ended over 25 kJ/mol above their middle one, or the lower of two. Such a stray is left out, but wouldn't be noticed in a complex with a ligand, which nearly always has only one. In 189 reactions with no outer waters, ωB97M-V/def2-QZVPPD was 2.9 kJ/mol from the main method on average (4.2% of their free energies' mean size). In 189 reactions with no outer waters, ωB97M-V by Psi4 was 0.9 kJ/mol from the main method on average (1.3% of their free energies' mean size).", "runs": "The runs below include those on rival forms, whose warnings needn't apply to the forms that are used."}, "results": [{"model": "with 12 outer waters", "equation": "[VOCl(H₂O)₄]⁺ + H⁺ + e⁻ ⇌ [VCl(OH)(H₂O)₄]⁺", "known_error": "Against 76 potentials that were measured, or follow from measured constants, ωB97M-V's values with 12 outer waters were 0.20 V off on average (34% of their mean size), with a mean error of +0.12. The other methods' average misses were: PBE0-D3(BJ) 0.19, r²SCAN-D4 0.31, CCSD(T) 0.08 (on 12). Between like-charged cases that differ only in the ion or the ligand, the 104 changes were off by 35% of their measured mean size, and 96% of the 83 of 0.2 V or more had the right sign. Within one oxidation state, the 46 changes were off by 14% of their measured mean size, and 100% of the 35 of 0.2 V or more had the right sign. The check of ωB97M-V, whose marks were 0.3 V, 50% and 85%, was passed. For the 6 with this case's charges, the mean error was +0.16, with a standard deviation of 0.28. For the 3 with this ion, the mean error was +0.43. For the 6 with this ligand, the mean error was +0.02, with a standard deviation of 0.19.", "scatter": "Independent searches of one solute's outer waters scatter by about 6 kJ/mol, which here is a standard deviation of about 0.08 in the value.", "standard potential against the hydrogen electrode, in V": {"ωB97M-V": 0.79, "PBE0-D3(BJ)": 0.7, "r²SCAN-D4": 0.25}, "agreement": "The 3 methods agree in sign, and span 0.54, or 68% of ωB97M-V's value. They share the structures and the model of the water, whose errors aren't in that spread."}, {"model": "with no outer waters", "equation": "[VOCl(H₂O)₄]⁺ + H⁺ + e⁻ ⇌ [VCl(OH)(H₂O)₄]⁺", "known_error": "Against 76 potentials that were measured, or follow from measured constants, ωB97M-V's values with no outer waters were 0.47 V off on average (83% of their mean size), with a mean error of +0.43. The other methods' average misses were: PBE0-D3(BJ) 0.36, r²SCAN-D4 0.27, LC-ωPBE-D3(BJ) 0.44, CCSD(T) 0.29 (on 12). Between like-charged cases that differ only in the ion or the ligand, the 104 changes were off by 29% of their measured mean size, and 99% of the 83 of 0.2 V or more had the right sign. Within one oxidation state, the 46 changes were off by 18% of their measured mean size, and 100% of the 35 of 0.2 V or more had the right sign. The check of ωB97M-V, whose marks were 0.3 V, 50% and 85%, was missed. For the 6 with this case's charges, the mean error was +0.26, with a standard deviation of 0.21. For the 3 with this ion, the mean error was +0.51. For the 6 with this ligand, the mean error was +0.51, with a standard deviation of 0.38.", "standard potential against the hydrogen electrode, in V": {"ωB97M-V": 0.58, "PBE0-D3(BJ)": 0.49, "r²SCAN-D4": 0.06, "LC-ωPBE-D3(BJ)": 0.54}, "agreement": "The 4 methods agree in sign, and span 0.52, or 90% of ωB97M-V's value. They share the structures and the model of the water, whose errors aren't in that spread.", "in_another_continuum": {"ωB97M-V in C-PCM": 0.59}}], "change_per_unit_of_pH_V": -0.059, "free_energy's_parts_kJ_per_mol, with H₂ as the reductant": {"ωB97M-V energy in a vacuum": -85.6, "ωB97M-V SMD solvation": 8.1, "B3LYP-D4 nuclear motion, with spin and symmetry": 21.6, "total with no outer waters": -55.9, "ωB97M-V change to the model with outer waters": -20.4, "total with 12 outer waters": -76.4}, "species": [{"species": "[VOCl(H₂O)₄]⁺", "spin": "doublet", "spins_tried": ["doublet"], "ωB97M-V_⟨S²⟩": 0.768, "coordination_number": 6, "shape": "distorted octahedral", "opposite_each_other": ["Cl and H₂O", "H₂O and H₂O", "H₂O and O"], "bonds_to_the_centre": [{"donor": "Cl", "B3LYP-D4_lengths_Å": [2.321], "ωB97M-V_bond_orders": [0.6]}, {"donor": "O", "B3LYP-D4_lengths_Å": [1.579], "ωB97M-V_bond_orders": [2.14]}, {"donor": "H₂O", "B3LYP-D4_lengths_Å": [2.058, 2.061, 2.1, 2.301], "ωB97M-V_bond_orders": [0.34, 0.33, 0.29, 0.15]}], "ωB97M-V_charges_e": {"V": 1.36, "Cl": -0.58, "H₂O, on average": 0.17, "O": -0.47}, "ωB97M-V_spin_on_the_centre": 1.14, "most_positive_proton": {"on": "O", "ωB97M-V_charge_e": 0.448, "B3LYP-D4_bond_length_Å": 0.972}, "ωB97M-V_levels_eV": {"highest filled": -10.048, "lowest empty": 0.021}, "ωB97M-V_dipole_D": 15.08, "ωB97M-V_SMD_solvation_energy_kJ_per_mol": -399.3, "B3LYP-D4_zero_point_energy_kJ_per_mol": 273.1, "symmetry_number": 1, "searched": {"relaxations by the learned potential": 132, "constitutions ranked by DFT": 6, "forms that DFT began to relax": 7}, "other_forms": [{"form": "[VOCl(H₂O)₃]⁺", "spin": "doublet", "shape": "square pyramidal", "donors": {"Cl": 1, "O": 1, "H₂O": 3}, "free_energy_above_it_with_no_outer_waters_kJ_per_mol": {"ωB97M-V": 13.1, "PBE0-D3(BJ)": 8.4, "r²SCAN-D4": 12.9, "LC-ωPBE-D3(BJ)": 9.1}}], "B3LYP-D4_harmonic_wavenumbers_cm⁻¹": "91 107 117 122 131 142 159 172 186 197 207 235 253 262 307 359 372 388 420 435 443 469 561 659 664 690 1044 1555 1577 1582 1584 3725 3727 3731 3755 3799 3801 3810 3831", "B3LYP-D4_atoms_Å": "V 0.000 0.000 0.000; Cl -2.267 0.011 0.498; O -0.420 0.739 -1.875; O 1.999 0.580 -0.275; O 0.057 2.253 0.466; O 0.428 -0.091 2.014; O 0.285 -1.506 -0.377; H 1.287 0.264 2.304; H 0.240 1.324 -2.286; H -0.552 2.807 -0.049; H -0.087 2.501 1.393; H -1.293 1.133 -2.046; H 2.502 0.121 -0.969; H 2.135 1.533 -0.408; H -0.236 0.218 2.655", "its_clusters_with_outer_waters": [{"hydrogen_bonds_given_to_the_outer_waters": 8, "hydrogen_bonds_taken_from_them": 2, "ωB97M-V_charge_on_them_e": 0.54, "B3LYP-D4_bonds_to_the_centre_Å": {"Cl": [2.393], "O": [1.586], "H₂O": [2.031, 2.033, 2.052, 2.371]}, "ωB97M-V_chemical_potential_less_that_with_no_outer_waters_kJ_per_mol": -26.7}], "the_first_cluster's_B3LYP-D4_atoms_Å": "V 0.000 0.000 0.000; Cl -2.180 -0.087 0.982; O -0.761 0.515 -1.812; O 1.810 0.636 -0.728; O -0.258 2.336 0.310; O 0.845 0.175 1.840; O 0.194 -1.558 -0.226; H 1.691 0.703 1.841; H -0.149 1.048 -2.388; H -1.181 2.620 0.148; H -0.050 2.721 1.198; H -1.694 0.839 -1.982; H 1.770 1.160 -1.573; H 2.382 1.115 -0.066; H 0.289 0.520 2.601; O 2.277 1.862 -5.463; H 3.131 2.318 -5.530; H 1.721 2.286 -6.136; O -1.980 4.800 -1.901; H -2.292 5.651 -1.557; H -2.343 4.135 -1.287; O 1.183 1.938 -2.954; H 1.060 2.869 -2.649; H 1.579 1.952 -3.859; O 0.691 4.189 -1.507; H -0.201 4.554 -1.720; H 0.482 3.519 -0.813; O -3.067 2.801 0.033; H -3.048 1.929 0.482; H -3.613 3.373 0.595; O 0.246 3.612 2.684; H 1.180 3.914 2.545; H -0.287 4.418 2.757; O 2.786 4.254 2.017; H 3.402 4.680 2.633; H 2.745 4.838 1.211; O 2.499 5.752 -0.206; H 1.841 5.232 -0.736; H 3.294 5.796 -0.759; O -0.499 1.254 3.842; H -1.448 1.147 3.672; H -0.289 2.175 3.553; O 3.047 1.608 1.394; H 3.024 2.568 1.627; H 3.948 1.270 1.617; O 5.507 0.551 1.970; H 6.226 0.928 1.437; H 5.789 0.688 2.888; O -3.156 1.478 -2.410; H -3.364 2.034 -1.630; H -3.857 0.809 -2.441"}, {"species": "[VCl(OH)(H₂O)₄]⁺", "spin": "triplet", "spins_tried": ["triplet"], "ωB97M-V_⟨S²⟩": 2.011, "coordination_number": 6, "shape": "octahedral", "opposite_each_other": ["Cl and H₂O", "H₂O and H₂O", "H₂O and OH"], "bonds_to_the_centre": [{"donor": "Cl", "B3LYP-D4_lengths_Å": [2.339], "ωB97M-V_bond_orders": [0.61]}, {"donor": "OH", "B3LYP-D4_lengths_Å": [1.831], "ωB97M-V_bond_orders": [0.9]}, {"donor": "H₂O", "B3LYP-D4_lengths_Å": [2.106, 2.114, 2.13, 2.143], "ωB97M-V_bond_orders": [0.3, 0.29, 0.27, 0.26]}], "ωB97M-V_charges_e": {"V": 1.39, "Cl": -0.61, "H₂O, on average": 0.16, "OH": -0.44}, "ωB97M-V_spin_on_the_centre": 2.0, "most_positive_proton": {"on": "O", "ωB97M-V_charge_e": 0.443, "B3LYP-D4_bond_length_Å": 0.972}, "ωB97M-V_levels_eV": {"highest filled": -9.531, "lowest empty": -0.093}, "ωB97M-V_dipole_D": 14.8, "ωB97M-V_SMD_solvation_energy_kJ_per_mol": -391.2, "B3LYP-D4_zero_point_energy_kJ_per_mol": 297.3, "symmetry_number": 1, "searched": {"relaxations by the learned potential": 132, "constitutions ranked by DFT": 4, "forms that DFT began to relax": 6}, "other_forms": [{"form": "[VCl(OH)(H₂O)₃]⁺", "spin": "triplet", "shape": "trigonal bipyramidal", "donors": {"Cl": 1, "H₂O": 3, "OH": 1}, "free_energy_above_it_with_no_outer_waters_kJ_per_mol": {"ωB97M-V": 23.4, "PBE0-D3(BJ)": 17.4, "r²SCAN-D4": 20.6, "LC-ωPBE-D3(BJ)": 19.0}}], "B3LYP-D4_harmonic_wavenumbers_cm⁻¹": "30i 57 95 106 120 124 149 152 162 180 192 205 216 278 312 318 343 366 386 406 426 435 467 604 623 629 641 665 725 1569 1577 1587 1587 3738 3739 3741 3743 3758 3812 3814 3814 3817", "B3LYP-D4_atoms_Å": "V 0.000 0.000 0.000; Cl -1.658 1.301 1.016; O 1.619 -1.327 -0.392; O -1.401 -1.225 -1.003; O 1.468 1.127 1.006; O 0.276 0.856 -1.595; O -0.145 -1.426 1.593; H 1.069 1.415 -1.650; H -1.596 -2.096 -0.621; H -1.024 -1.607 1.966; H 2.239 0.641 1.343; H 1.426 -2.275 -0.303; H 0.449 -1.304 2.352; H 1.175 1.707 1.729; H 2.038 -1.218 -1.262; H -1.220 -1.381 -1.945", "its_clusters_with_outer_waters": [{"hydrogen_bonds_given_to_the_outer_waters": 8, "hydrogen_bonds_taken_from_them": 4, "ωB97M-V_charge_on_them_e": 0.43, "B3LYP-D4_bonds_to_the_centre_Å": {"Cl": [2.466], "OH": [1.899], "H₂O": [2.005, 2.006, 2.072, 2.11]}, "ωB97M-V_chemical_potential_less_that_with_no_outer_waters_kJ_per_mol": -47.2}], "the_first_cluster's_B3LYP-D4_atoms_Å": "V 0.000 0.000 0.000; Cl -1.362 1.778 1.033; O 1.143 -1.459 -0.925; O -1.667 -0.949 -0.589; O 1.634 0.721 0.911; O 0.189 1.062 -1.563; O -0.173 -1.268 1.678; H 0.656 0.603 -2.280; H -1.674 -1.944 -0.668; H -0.624 -0.886 2.474; H 2.459 0.187 1.092; H 1.173 -2.369 -0.534; H 0.657 -1.703 2.000; H 1.711 1.640 1.265; H 2.074 -1.208 -1.161; H -2.441 -0.533 -1.070; O -1.964 2.302 -2.597; H -1.138 1.882 -2.230; H -1.806 2.383 -3.550; O 5.364 1.546 1.175; H 5.090 2.254 1.777; H 4.966 1.783 0.302; O 3.682 -0.755 -1.483; H 4.176 -1.187 -2.196; H 3.884 0.215 -1.542; O 1.841 3.221 -1.205; H 1.203 2.475 -1.339; H 1.746 3.442 -0.259; O 1.368 3.297 1.619; H 1.636 3.714 2.452; H 0.402 3.155 1.683; O 1.133 -3.900 0.238; H 1.713 -4.584 -0.128; H 1.552 -3.601 1.080; O -3.625 0.289 -1.853; H -3.099 1.051 -2.215; H -3.940 -0.198 -2.629; O 3.841 -0.726 1.264; H 3.929 -0.935 0.307; H 4.466 0.027 1.405; O 4.194 1.911 -1.315; H 3.340 2.430 -1.298; H 4.746 2.335 -1.989; O -1.538 -3.611 -0.572; H -1.607 -4.047 -1.436; H -0.621 -3.792 -0.267; O -1.515 0.012 3.658; H -1.584 0.783 3.057; H -0.952 0.315 4.388; O 2.124 -2.530 2.381; H 2.851 -1.917 2.118; H 2.306 -2.805 3.292"}], "run_times": ["a search by a learned potential (OrbMol-v2, with a cheap continuum), with single points and forces by B3LYP-D4 in C-PCM water in PySCF, 2 runs (15 to 19 atoms): 187 to 193 s each on 8 vCPUs (AMD EPYC, Intel Xeon).", "relaxation of the likeliest forms by B3LYP-D4 in C-PCM water, in PySCF, 2 runs (15 to 19 atoms): 635 to 760 s each on 8 vCPUs (AMD EPYC, Intel Xeon).", "a search by a learned potential (OrbMol-v2, with a cheap continuum), with single points by B3LYP-D4 in C-PCM water in PySCF (3 atoms): 18 s on 8 vCPUs (AMD EPYC).", "relaxation of the likeliest forms by B3LYP-D4 in C-PCM water, in PySCF (3 atoms): 17 s on 4 vCPUs (AMD EPYC).", "vibrations by B3LYP-D4 in C-PCM water, in PySCF, 2 runs (2 to 3 atoms): 5 to 7 s each on 4 vCPUs (AMD EPYC).", "def2-TZVPD single points in PySCF, in four functionals in SMD water, and in ωB97M-V also in C-PCM and a vacuum, 10 runs (2 to 16 atoms): 5 to 620 s each on 4 vCPUs (AMD EPYC, Intel Xeon).", "vibrations by B3LYP-D4 in C-PCM water, in PySCF, 4 runs (12 to 16 atoms): 105 to 341 s each on 16 vCPUs (AMD EPYC, Intel Xeon).", "a search of outer waters by a learned potential (OrbMol-v2, with a cheap continuum), 2 runs (51 to 52 atoms): 783 to 1,357 s each on 32 vCPUs (AMD EPYC).", "relaxation with outer waters by B3LYP-D4 in C-PCM water, in PySCF, 2 runs (51 to 52 atoms): 1,261 to 1,371 s each on 16 vCPUs (AMD EPYC, Intel Xeon).", "vibrations with outer waters by B3LYP-D4 in C-PCM water, in PySCF, 6 runs (51 to 52 atoms): 1,441 to 2,089 s each on 32 vCPUs (AMD EPYC, Intel Xeon).", "def2-TZVPD single points in PySCF, in three functionals in SMD water, 2 runs (51 to 52 atoms): 1,283 to 1,706 s each on 16 vCPUs (AMD EPYC, Intel Xeon).", "relaxation by B3LYP-D4 in C-PCM water, in PySCF (2 atoms): 17 s on 4 vCPUs (AMD EPYC)."]}